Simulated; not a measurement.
{"formula": "Ag2SnTe3", "space_group": "Cc", "property": "Bader charges", "method": {"name": "r²SCAN+rVV10, with Bader's analysis of the density", "program": "our DFT code", "known_error": "In our tests on over 100 crystals, our DFT code's and VASP's mean charges of an element differed by 0.01 e in the median, and by about 0.3 e at most, in perchlorates, where our DFT code's match a calculation with all the electrons."}, "notes": ["A Bader charge is not an oxidation state: in a salt it's usually smaller, and in an alloy it also counts how the atoms share the space.", "Our own script averages the atoms' charges, and gives any maximum of the density on a bond between two like atoms of a non-metal or metalloid to those atoms.", "The values leave out spin–orbit coupling.", "The remaining notes are on the crystal's structure and ground state.", "r²SCAN+rVV10 puts Cu's and Ag's filled d levels too high, so such a compound's gap is typically 0.6 to 1.1 eV too narrow, and can close."], "structure": {"cell": {"a": 7.773, "b": 13.669, "c": 7.814, "beta": 108.41}, "sites": [["Ag", "4a", 0, 0.0878, 0], ["Ag", "4a", 0.0363, 0.2592, 0.5285], ["Sn", "4a", 0.0391, 0.414, 0.034], ["Te", "4a", 0.3881, 0.0813, 0.1495], ["Te", "4a", 0.4082, 0.249, 0.6565], ["Te", "4a", 0.4105, 0.4144, 0.131]], "relaxed_in": "r²SCAN+rVV10", "starting_structure": "a calculated one from the Open Quantum Materials Database"}, "values": {"mean_charges_e": {"Ag": 0.13, "Sn": 0.79, "Te": -0.35}, "mean_basin_volumes_Å3": {"Ag": 25.3, "Sn": 26.8, "Te": 39.8}}, "ground_state": {"method": "r²SCAN+rVV10", "program": "our DFT code", "energy_above_hull_meV_per_atom": 39, "magnetic_order": "none"}, "run_times": {"this_property": ["Our DFT code, r²SCAN+rVV10 single point with Bader charges (12 atoms, 96 k-points): 31 s on 16 vCPUs (AMD EPYC)."]}}